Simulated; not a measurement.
{"material": "amorphous Ta₇₆Nb₂₄ oxide", "family": "optical oxide films and glasses", "design": {"base": "Ta", "second": "Nb", "second_percent": 24, "third": null, "third_percent": 0, "fourth": null, "fourth_percent": 0}, "nominal_atomic_percent": {"Nb": 6.86, "O": 71.43, "Ta": 21.71}, "method": "One cell of this glass, which learned potentials quenched from the melt and DFT then relaxed. One cell's values scatter about the glass's. Springs kept the hot anions from pairing. So fast a quench leaves more disorder than a real glass has, and the composition may really crystallise or unmix. VASP then calculated the cells in r²SCAN+rVV10 at one k-point, without spin. A cell counts as relaxed if no force is over 0.15 eV/Å. A learned potential proposes how the ions follow a strain or a field, and directions in which it slides are pinned. That can leave one cell's modulus a fifth too high. The moduli are Voigt's averages, an upper bound. Neighbours are counted within 1.32 times the cation's usual distance to its three nearest anions, and their means are over the cations. The mean bond length averages each kind of bond's median. The formation energy is from the elements' crystals and molecules, whose runs had their own cutoff and k-meshes, with no correction. The electrons' responses are plain r²SCAN's. The spectrum is of independent electrons on a finer mesh, with the empty bands raised by HSE06's shift. Tauc's line is fitted where α is 30,000 to 200,000 per cm, and no gap is given where it ends well below the cells' lowest transitions. The index is at 633 nm, from ε∞ in a finite field, with that spectrum's dispersion.", "check_against_measurements": {"summary": "Against measurements on dense films and bulk glasses of oxides and oxynitrides, this method's mean error, and its root-mean-square error in a change, were: density 1% low and 5% (45 cases); Young's modulus 18% low and 21% (29 cases); index 1% high and 3% (34 cases); dielectric constant κ 3% low and 37% (76 cases); Tauc gap 13% low and 23% (31 cases, and 1 with no value). Over amorphous materials of all sorts, they were 1% high and 2% for 50 bond lengths, and 1% high and 13% for 53 coordination numbers. No formation energy or thermal conductivity was compared.", "properties": {"density": {"bar": "met", "least_change_taken_as_resolved": "12%"}, "Young's modulus": {"bar": "missed, with an error in a change of 21% (23% among films), against a bar of 11% and 64% for predicting no change", "least_change_taken_as_resolved": "26%"}, "refractive index": {"bar": "missed, with an error in a change of 4.1% among films, against a bar of 3.5% and 19% for predicting no change", "least_change_taken_as_resolved": "7%"}, "dielectric constant κ": {"bar": "missed, with an error in a change of 37% (45% among films), against a bar of 15% and 90% for predicting no change", "least_change_taken_as_resolved": "57%"}, "Tauc gap": {"bar": "missed, with an error in a change of 23%, against a bar of 9% and 39% for predicting no change", "least_change_taken_as_resolved": "26%"}, "mean bond length": {"bar": "missed, with an error in a change of 2.7% among films, against a bar of 2% and 22% for predicting no change", "least_change_taken_as_resolved": "4%"}, "mean coordination number": {"bar": "missed, with an error in a change of 13% (15% among films), against a bar of 10% and 69% for predicting no change", "least_change_taken_as_resolved": "17%"}}}, "atoms_in_the_cell": {"Nb": 6, "O": 70, "Ta": 22}, "density_g_per_cm3": 6.705, "youngs_modulus_gpa": 86.518, "mean_coordination": 5.75, "mean_bond_length_angstrom": 1.952, "formation_energy_ev_per_atom": -2.984, "bulk_modulus_gpa": 61.788, "shear_modulus_gpa": 34.153, "failures": [], "structure_from_the_learned_potential": {"cubic_cell_side_angstrom": 11.305, "positions_angstrom": {"Nb": [[8.516, 6.851, 2.429], [0.41, 1.305, 11.027], [6.73, 4.253, 0.44], [1.864, 9.435, 9.21], [0.752, 6.456, 9.586], [0.26, 0.594, 7.68]], "O": [[3.498, 8.081, 5.407], [6.005, 4.226, 5.068], [4.86, 9.962, 4.723], [3.899, 2.36, 0.521], [11.049, 0.753, 5.895], [3.406, 9.905, 9.988], [5.513, 2.511, 7.396], [7.557, 8.109, 1.349], [0.583, 4.887, 2.786], [3.104, 7.029, 2.964], [6.375, 0.094, 2.554], [8.245, 5.615, 3.869], [9.856, 9.203, 5.961], [3.524, 3.767, 9.05], [5.898, 9.119, 10.552], [11.162, 10.431, 3.435], [2.945, 4.888, 1.302], [3.711, 0.845, 2.787], [0.878, 11.098, 9.784], [5.121, 8.97, 2.28], [9.73, 5.843, 1.532], [4.858, 9.987, 7.655], [7.597, 9.348, 4.152], [10.753, 2.073, 8.555], [6.724, 0.281, 6.075], [1.763, 2.479, 10.603], [4.352, 5.761, 7.034], [8.245, 2.435, 9.263], [9.841, 0.925, 10.894], [7.988, 2.731, 4.394], [9.289, 7.022, 7.453], [4.271, 0.956, 9.114], [1.722, 7.894, 10.349], [8.824, 0.231, 4.296], [7.864, 5.223, 10.713], [5.421, 1.693, 4.59], [6.822, 2.198, 0.206], [9.621, 4.838, 8.625], [3.293, 3.112, 6.155], [6.876, 6.119, 8.451], [6.725, 5.515, 1.936], [1.587, 5.085, 10.451], [7.851, 10.796, 0.478], [1.829, 1.683, 7.88], [1.421, 6.1, 7.792], [10.49, 2.622, 3.368], [2.488, 9.672, 2.154], [2.803, 8.384, 7.704], [2.372, 10.043, 4.555], [10.356, 6.575, 10.241], [5.837, 3.129, 2.286], [6.706, 6.876, 5.772], [5.083, 4.527, 11.002], [9.661, 8.121, 3.201], [3.232, 3.611, 3.619], [10.927, 3.08, 0.55], [1.704, 10.451, 7.382], [10.073, 10.734, 8.148], [0.998, 0.618, 1.332], [10.306, 3.377, 6.111], [5.186, 11.264, 0.294], [6.963, 0.027, 9.284], [8.546, 1.7, 6.635], [2.192, 5.763, 5.051], [7.633, 3.984, 6.927], [8.61, 8.409, 9.377], [8.422, 3.609, 1.922], [3.57, 0.558, 6.161], [1.722, 1.324, 4.197], [0.128, 8.393, 8.516]], "Ta": [[2.38, 5.201, 3.103], [6.74, 2.277, 6.056], [9.799, 1.955, 5.005], [3.13, 3.894, 10.969], [2.798, 6.63, 6.577], [7.979, 1.03, 10.534], [3.593, 2.304, 7.915], [6.266, 5.514, 6.731], [3.391, 9.946, 6.358], [7.043, 4.136, 3.448], [6.444, 9.632, 0.936], [1.557, 11.124, 3.057], [3.479, 1.991, 4.671], [9.53, 9.744, 4.259], [3.62, 8.779, 3.385], [6.492, 10.846, 4.39], [10.312, 3.949, 1.99], [8.6, 6.442, 9.167], [9.756, 8.851, 7.92], [5.069, 1.37, 1.588], [5.183, 10.631, 9.41], [9.298, 3.208, 7.849]]}}, "structure_relaxed_by_dft": {"cubic_cell_side_angstrom": 11.19, "positions_angstrom": {"Nb": [[8.476, 6.797, 2.406], [0.394, 1.28, 10.819], [6.635, 4.207, 0.434], [1.826, 9.19, 9.129], [0.486, 6.245, 9.437], [0.28, 0.538, 7.621]], "O": [[3.414, 7.983, 5.351], [5.983, 4.168, 5.09], [4.864, 9.839, 4.697], [3.793, 2.379, 0.56], [10.94, 0.629, 5.822], [3.344, 9.756, 9.924], [5.509, 2.581, 7.402], [7.54, 8.012, 1.278], [0.551, 4.808, 2.773], [3.124, 6.932, 2.934], [6.291, 0.083, 2.507], [8.191, 5.585, 3.869], [9.771, 9.083, 5.853], [3.453, 3.812, 8.907], [5.851, 9.001, 10.443], [11.046, 10.424, 3.338], [2.836, 4.902, 1.212], [3.663, 0.797, 2.771], [0.848, 10.937, 9.616], [5.097, 8.852, 2.252], [9.626, 5.731, 1.503], [4.826, 9.826, 7.583], [7.546, 9.239, 3.98], [10.7, 2.034, 8.593], [6.672, 0.29, 6.099], [1.772, 2.419, 10.374], [4.29, 5.665, 6.971], [8.218, 2.523, 9.246], [9.732, 0.846, 10.768], [7.98, 2.758, 4.434], [9.145, 6.911, 7.398], [4.184, 0.944, 9.005], [1.634, 7.632, 10.162], [8.666, 0.248, 4.288], [7.812, 5.119, 10.586], [5.471, 1.648, 4.542], [6.673, 2.161, 0.198], [9.831, 4.883, 8.662], [3.316, 3.142, 6.054], [6.706, 6.1, 8.457], [6.654, 5.476, 1.938], [1.355, 4.93, 10.328], [7.788, 10.714, 0.49], [1.774, 1.719, 7.673], [1.31, 5.996, 7.681], [10.413, 2.52, 3.332], [2.456, 9.558, 2.106], [2.766, 8.248, 7.642], [2.38, 9.99, 4.496], [10.096, 6.711, 10.287], [5.777, 3.108, 2.275], [6.584, 6.887, 5.749], [5.004, 4.503, 10.878], [9.692, 8.034, 3.121], [3.282, 3.58, 3.519], [10.816, 3.021, 0.493], [1.688, 10.316, 7.288], [9.862, 10.666, 8.062], [1.046, 0.644, 1.249], [10.342, 3.325, 6.114], [5.114, 11.156, 0.247], [6.884, 0.038, 9.143], [8.536, 1.715, 6.669], [2.119, 5.659, 4.974], [7.68, 4.029, 6.942], [8.366, 8.371, 9.241], [8.316, 3.524, 1.935], [3.59, 0.578, 6.119], [1.716, 1.37, 4.168], [0.035, 8.323, 8.4]], "Ta": [[2.359, 5.142, 3.056], [6.738, 2.281, 6.07], [9.753, 1.92, 5.006], [3.032, 3.871, 10.809], [2.719, 6.507, 6.514], [7.882, 1.022, 10.401], [3.558, 2.308, 7.806], [6.211, 5.495, 6.71], [3.366, 9.83, 6.296], [6.996, 4.114, 3.434], [6.401, 9.528, 0.949], [1.586, 11.074, 2.964], [3.494, 1.968, 4.609], [9.464, 9.657, 4.151], [3.593, 8.693, 3.358], [6.483, 10.786, 4.37], [10.22, 3.857, 1.965], [8.466, 6.429, 9.125], [9.559, 8.806, 7.799], [5.016, 1.373, 1.542], [5.099, 10.491, 9.338], [9.333, 3.26, 7.855]]}}, "run_times": ["melt and quench on the learned potential PET-MAD-S 1.6 (with VASP's single points, to correct its pressure), 6 runs (98 atoms): 5,061 to 9,386 s each on 4 vCPUs (AMD EPYC, Intel Xeon).", "r²SCAN+rVV10 relaxation in VASP, 6 runs (98 atoms): 424 to 1,188 s each on 16 vCPUs (AMD EPYC, Intel Xeon).", "r²SCAN response to a field in VASP, 4 runs (98 atoms): 1,838 to 2,974 s each on 16 vCPUs (AMD EPYC, Intel Xeon).", "r²SCAN+rVV10 force constants in VASP, 4 runs (98 atoms): 583 to 805 s each on 16 vCPUs (AMD EPYC).", "r²SCAN+rVV10 elastic constants in VASP, 6 runs (98 atoms): 1,025 to 1,650 s each on 16 vCPUs (AMD EPYC, Intel Xeon).", "HSE06 levels in VASP, 4 runs (98 atoms): 252 to 309 s each on 16 vCPUs (AMD EPYC, Intel Xeon).", "r²SCAN optical spectrum in VASP, 4 runs (98 atoms): 658 to 973 s each on 16 vCPUs (AMD EPYC, Intel Xeon).", "r²SCAN response to a field in VASP (again, by damped steps, as the Born charges had missed their sum rule) (98 atoms): 5,507 s on 16 vCPUs (AMD EPYC)."]}